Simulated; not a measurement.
{"formula": "DyTaO4", "space_group": "C2/c", "property": "band gap under pressure", "method": {"name": "r²SCAN, from cells of slightly less and more volume with the shape and atoms relaxed, at 0 K", "program": "our DFT code", "known_error": "In our tests of r²SCAN on nine mostly stiff crystals without moments, the gap's dE/d ln V was on average 1.0 eV from the measured one and its dE/dP 7 meV per GPa, though a soft crystal's error per GPa can be many times that; none of those tests used our PAW files with 4f in the core."}, "notes": ["With 4f held in the core, the band edges are those of the other electrons, and the real crystal may have a 4f level between them.", "The slopes leave out spin–orbit coupling, which can change them.", "The remaining notes are on the crystal's structure and ground state.", "Dy is calculated as trivalent, with its 4f electrons held in the core, so their moment and levels are left out. Its PAW file is pslibrary's, regenerated with an added f projector that was set by agreement with VASP.", "The gap in r²SCAN is usually too narrow, but the 4f levels that are left out, above all Pr's and Tb's, can really lie inside a wide gap, and make the real one narrower still.", "The ground state's values with spin–orbit coupling are our DFT code's without it, plus the changes that VASP finds in r²SCAN, since our DFT code can't add it with our PAW files that hold 4f electrons in the core."], "caution": "Some of these results are doubtful; see the notes after them.", "structure": {"cell": {"a": 6.985, "b": 10.946, "c": 5.058, "beta": 130.72}, "sites": [["Dy", "4e", 0, 0.1312, 0.25], ["Ta", "4e", 0, 0.6022, 0.25], ["O", "8f", 0.1576, 0.2899, 0.6603], ["O", "8f", 0.2432, 0.4686, 0.2117]], "relaxed_in": "r²SCAN", "starting_structure": "a calculated one from the Materials Project"}, "values": {"gap_slope_with_pressure_meV_per_GPa": 1.1, "gap_slope_with_log_volume_eV": -0.19, "least_direct_gap_slope_with_log_volume_eV": 0.84, "hydrostatic_bulk_modulus_GPa": 167}, "ground_state": {"method": "r²SCAN", "program": "our DFT code", "energy_above_hull_meV_per_atom": 0, "band_gap_eV": 4.66, "band_gap_with_spin_orbit_eV": 4.62, "magnetic_order_without_4f_moments": "none"}, "notes_on_the_results": {"notes": ["With 2% less and more volume (steps of 0.02 in ln V), and the shape and atoms relaxed, the pressure changes by +3.49 and −3.17 GPa, which is a bulk modulus of 167 GPa. Each 1% of volume changes a by 0.29%, b by 0.46% and c by 0.24%, and the angles too.", "The r²SCAN gap changes by +5 meV when squeezed and by −3 meV when stretched, so dE/d ln V is −0.19 eV and dE/dP is 1.1 meV per GPa.", "The least direct gap changes by −15 meV when squeezed and by +19 meV when stretched, so its dE/d ln V is 0.84 eV and its dE/dP is −5.1 meV per GPa.", "A slope of under 1 eV in the volume is within the method's error, so even its sign is unsure."]}, "run_times": {"this_property": ["Our DFT code, r²SCAN relaxation in a fixed cell, 9 runs (12 atoms, 288 k-points): from 9 s (1 step) to 23 s (6 steps) on 16 vCPUs (AMD EPYC), summing to 2.2 min.", "Our DFT code, r²SCAN single point with band energies, 3 runs (12 atoms): from 12 s to 13 s (both of those: 75 k-points, bands at 65 k-points) on 4 vCPUs (AMD EPYC), summing to 37 s.", "Together these used 38 vCPU-minutes."]}}